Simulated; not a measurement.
{"formula": "SrWMnP2", "space_group": "I-4m2", "property": "optical response and colour of a metal", "method": {"name": "r²SCAN", "program": "dft", "known_error": "In our tests on 21 metals, its reflectance near 633 nm missed the measured one by 4 percentage points in the median, but by 19 to 28 in copper, TiN and AuAl₂, and in an earlier test by 38 in VN."}, "notes": ["The spectrum is that of independent particles, without local fields or spin–orbit coupling. The free electrons' damping isn't calculated, but taken as 0.1 eV. The transitions between bands are smeared by 0.1 eV, and their lifetimes, which would smooth peaks and dips, are left out.", "A reflectance is a flat surface's at normal incidence, and the colour is that of its mirror reflection in daylight. They and ε are means over polarisations. The film is free-standing and has that mean ε, and the sunlight is AM1.5G. The sphere is far smaller than the wavelength, and a value for a range is a mean over photon energy. The dip is the lowest clear local minimum from 390 to 750 nm, and its place is only rough.", "These are the figures of the magnetic order that is given, and can change much with that order. The plasma energy and colour can be far off if the moments are false.", "The lowest plasmon is taken as the first energy at which ε₁ rises through zero with an ε₂ under 2, or under 5 if that zero is sharp. The strongest peak of energy loss can lie far higher. Over 8 eV ε₁ often grazes zero, so the plasmon can be many eV wide, and another zero could have counted. Its energy hasn't been tested against measurement.", "The remaining notes are on the crystal's structure and ground state.", "r²SCAN can give a metal moments that are too large, or that the real one lacks, and can choose the wrong order."], "values": {"unscreened_plasma_energy_of_free_electrons_eV": 3.15, "least_unscreened_plasma_energy_over_polarisations_eV": 2.13, "polarisation_of_plasmon_and_onset": "across c", "lowest_plasmon_eV": 17.03, "interband_onset_eV": null, "reflectance_percent": {"450 nm": 40, "550 nm": 43, "633 nm": 40, "650 nm": 40}, "permittivity_at_633_nm": {"ε1": 6.0, "ε2": 13}, "dip_in_reflectance": {"wavelength_nm": 480, "reflectance_percent": 36}, "interband_ε2": {"0.5 eV": 22, "0.75 eV": 22, "1 eV": 25, "1.25 eV": 12, "1.5 eV": 11, "2 eV": 13, "3 eV": 9.6, "5 eV": 6.3}, "colour_CIELAB": {"L*": 70, "a*": -2, "b*": 3, "C*": 4}, "sunlight_absorbed_by_an_opaque_piece_percent": 55, "daylight_through_a_10_nm_film_percent": 34, "width_of_hyperbolic_range_eV": 0.0, "absorption_of_a_small_sphere_in_water_um2_per_um3": {"400 to 700 nm": 17, "700 to 1350 nm": 8.3}, "mean_interband_ε2_from_800_to_2500_nm": 19}, "structure": {"cell": {"a": 3.915, "c": 12.518}, "sites": [["Sr", "2a", 0, 0, 0], ["W", "2c", 0, 0.5, 0.25], ["Mn", "2d", 0, 0.5, 0.75], ["P", "4e", 0, 0, 0.3614]], "relaxed_in": "r²SCAN", "starting_structure": "a calculated one from the Alexandria database"}, "ground_state": {"method": "r²SCAN", "program": "dft", "energy_above_hull_meV_per_atom": 119, "magnetic_order": "ferromagnetic"}, "notes_on_the_results": {"notes": ["The free electrons' plasma energy is 3.15 eV (3.5 across c and 2.1 along c). The plasmon is given for light polarised across c, where the crystal conducts best. That polarisation's ε₁ first rises through zero at 0.72 eV, but with an ε₂ of 24 that is too damped to count as a plasmon. The lowest zero that is sharp, or has little loss, is the plasmon at 17.03 eV.", "Up to 8 eV, the mean ε₂ of the transitions between bands has local peaks of 29 at 0.9 eV and 8.8 at 5.8 eV. For light polarised across c, the ε₂ of the transitions between bands is already over 1 at 0.3 eV, the lowest energy that is looked at, so no onset is given. A clear window, in which it stays under 1 just above the plasmon, is looked for only where the plasmon lies under 5 eV.", "At 633 nm, depending on the polarisation, it reflects 41% across c and 39% along c, a contrast of 3 points by the unrounded values.", "The absorption of a small sphere of it in water has no strong, clear peak between 0.5 and 5 eV, but rises to 36 μm² per μm³ by 5 eV. The sphere's plasmon needs ε₁ near −3.5 and a small ε₂.", "From 5.84 eV to 6.78 eV, ε₁ is negative for one polarisation and positive for another, and that is the widest of several such stretches. But to count as hyperbolic it has to be larger in size than ε₂ in both, and no such range is 0.05 eV wide. Within that stretch it comes nearest at 6.62 eV, where ε is −1.0 + 6.0i across c and 1.9 + 11i along c."]}, "run_times": {"this_property": ["r²SCAN single point with independent-particle optics (5 atoms, 1,024 k-points, 512-point k-mesh for the optics, 71 bands, k·p interpolation between the k-points, spin-polarised): 81 s on 4 vCPUs (AMD EPYC)."]}}